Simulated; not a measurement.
{"formula": "Ba2InNbO6", "space_group": "Fm-3m", "property": "point defect", "of": {"defect": "N on O's site"}, "method": {"name": "r²SCAN supercell at one k-point, searched from several starting structures in PBEsol, relaxed in VASP, given its energies by single points in our DFT code, corrected for its size, and set against HSE06's band edges", "program": "VASP 6.6.1 for the supercells' structures, with our DFT code for their energies, our DFT code for the band edges and the permittivity, and pydefect 0.10.1 for the correction", "known_error": "Twenty-four acceptors' levels were 0.26 eV from measured ones on average, and mostly too deep; formation energies were 0.5 eV off for Schottky and Frenkel pairs, nearly all in halides, and a like calculation of neutral oxygen vacancies was 0.8 eV off. All those tests but the oxygen vacancies' had VASP's energies for the supercells, and not our DFT code's. The cells weren't relaxed again in our DFT code, which would usually change the energies only slightly. A capture's relaxation and emission peak are more sensitive to that."}, "notes": ["Each charge's spin was chosen at a k-point that splits degenerate levels, and in PBEsol unless another came close there, so a higher one may be the true one. Only the nearest neighbours are listed, so longer bonds may be left out. In such a compound of Nb, HSE06's gap may be too wide as well as too narrow, and the levels' depths err with it. The edges' error also passes into the formation energies of charged states, and of those with a shallow or localised carrier.", "The remaining notes are on the crystal's structure and ground state.", "In a wide-gap oxide of Ti, V, Nb, Ta, Mo or W, the gap in r²SCAN is typically 0 to 15% below the measured edge of absorption, by our tests."], "caution": "Some of these results are doubtful; see the notes after them.", "structure": {"cell": {"a": 8.307}, "sites": [["Ba", "8c", 0.25, 0.25, 0.25], ["In", "4a", 0, 0, 0], ["Nb", "4b", 0.5, 0.5, 0.5], ["O", "24e", 0.2603, 0, 0]], "relaxed_in": "r²SCAN", "starting_structure": "a calculated one from the Materials Project"}, "values": {"host_band_gap_eV": 5.12, "stable_charges": [3, 2, 0, -1], "further_charges_may_be_stable": true, "transition_levels": [{"charges": "+3/+2", "above_valence_band_eV": 0.92, "below_conduction_band_eV": 4.2}, {"charges": "+2/0", "above_valence_band_eV": 1.61, "below_conduction_band_eV": 3.51}, {"charges": "0/-1", "above_valence_band_eV": 1.84, "below_conduction_band_eV": 3.28}], "formation_energy_with_fermi_level_at_valence_band_top_eV": {"+3": -1.42, "+2": -0.5, "+1": 1.2, "0": 2.72, "-1": 4.56}, "formation_energy_with_fermi_level_in_mid_gap_eV": 2.0, "growth_for_these_energies": {"favours_the_defect": "most", "chemical_potentials_from_elements_at_0_K_eV": {"N": -1.03, "O": -3.58}, "in_equilibrium_with": ["N₂ gas at 1000 K and 1 bar", "solid Ba₅Nb₄O₁₅ from the Materials Project", "solid BaIn₄ from the Materials Project", "solid Ba₄Nb₂O₉ from the Materials Project"]}, "unpaired_electrons": {"+3": null, "+2": 1, "0": 1, "-1": 0}, "capture_of_a_carrier": {"charge_before": 0, "captures": "electron", "zero_phonon_line_eV": 3.28, "relaxation_energy_eV": 1.2, "mean_phonon_energy_meV": 53, "huang_rhys_factor": null, "classical_barrier_to_nonradiative_capture_eV": null, "emission_peak_if_radiative_eV": 2.08, "emission_width_at_300_K_eV": 0.68}}, "ground_state": {"method": "r²SCAN", "program": "our DFT code", "energy_above_hull_meV_per_atom": 0, "magnetic_order": "none"}, "notes_on_the_results": {"notes": ["Charges from +3 to −1 were calculated, in a supercell of 60 atoms whose images lie 10.2 Å apart. There, at one mean-value k-point, away from Γ, VASP relaxed 19 defect structures with PBEsol, and then, with r²SCAN, the best at each charge that the defect held. A relaxation stops, often at its first step in the second functional, once it is predicted to gain under 4 meV more in the first or 8 meV in the second, and that gain is counted. One that runs out of steps may have up to 50 meV left. The size correction (after Kumagai and Oba) uses a static permittivity of 29.", "Aligned by the mean electrostatic potential, HSE06's valence-band top lies 0.76 eV below r²SCAN's, and its conduction-band bottom 0.37 eV above r²SCAN's, whose gap is 4.00 eV with the supercell's settings. Unless it is said below, a deep level stays put while those edges move, so its depth changes by that edge's shift.", "The formation energies and levels are from single points in our DFT code with r²SCAN, at the same k-point, on the structures that VASP relaxed: the perfect cell's and the defect's at charges of +3, +2, +1, 0 and −1. The elements' energies are our DFT code's too, as the chemical potentials are. The structures, the spins, the orbitals that decide which states count and the relaxation that follows a capture are VASP's. So are r²SCAN's own gap and band edges above, and the energy by which the perfect crystal traps a carrier, which therefore compares only roughly with the energies here.", "The level (+2/0) takes more than one electron at once, but there the charge +1 lies 0.09 eV higher, so near that a negative U isn't shown.", "At a charge of −1, it has 1 Nb at 1.87 Å and 1 In at 2.14 Å, where O had 1 Nb at 1.99 Å and 1 In at 2.16 Å. At a charge of 0, with one unpaired electron and 67% of the atoms' spin on one N, it has 1 Nb at 2.07 Å, 1 In at 2.15 Å and 4 Ba at 2.90 to 3.02 Å, where O had 1 Nb at 1.99 Å, 1 In at 2.16 Å and 4 Ba at 2.94 Å. At a charge of +2, with one unpaired electron and 85% of the atoms' spin on one N and one O, it has 1 O at 1.37 Å, 1 Nb at 2.19 Å and 1 In at 2.22 Å, where O had 1 Nb at 1.99 Å and 1 In at 2.16 Å, and one O atom has moved 1.6 Å towards the defect's site. At a charge of +3, with two unpaired electrons and 78% of the atoms' spin on one N and one O, it has 1 O at 1.29 Å and 1 In at 2.26 Å, where O had 1 Nb at 1.99 Å and 1 In at 2.16 Å (of which 1 Nb is now 2.31 Å away), and one O atom has moved 1.7 Å towards the defect's site.", "At a charge of 0 the defect can capture an electron from the conduction-band bottom, which frees 3.28 eV. The atoms then move, by 2.8 amu^½ Å in mass-weighted distance, and give 1.20 eV to phonons, so the emission peaks at 2.08 eV. Of that relaxation, 0.35 eV is the correction for the cell's size, mostly for the ions' polarisation beyond it. The motion and its forces are only those within the cell. By the forces that set off that motion, the phonons' mean energy is 53 meV. That makes the band 0.59 eV wide at half its height in the cold, and 0.68 eV at 300 K. The classical barrier to capture and the Huang–Rhys factor are too sensitive to the small forces that were left on the initial structure to be given. Any error in HSE06's gap passes into these energies. Stiff modes rule the phonons' mean energy, so a Huang–Rhys factor made from it would be a lower bound. The electron is taken from its band's edge, though by this method it first traps itself in this crystal, by 0.55 eV, which would lower the zero-phonon line by as much. In our tests in GaN, this method's emission peaks were 0.15 to 0.9 eV too low.", "The spin isn't settled, since with no unpaired electrons the charge of +3 lies only about 0.09 eV higher than with two.", "N₂ and O₂ are taken as no richer than at 1000 K and 1 bar, and all else is at 0 K. With the Fermi level less than 0.47 eV above the valence-band top, or less than 0.56 eV below the conduction-band bottom, its energy is below zero, so it would form until it had pushed the Fermi level back."]}, "run_times": {"this_property": ["Our DFT code, r²SCAN single point, 7 runs: from 7 s (10 atoms, 4×4×4 k-mesh) to 4.0 min (60 atoms, 1 k-point, spin-polarised, charged cell) on 4 vCPUs, summing to 16 min.", "Our DFT code, HSE06 single point (10 atoms, 4×4×4 k-mesh): 28 s on 16 vCPUs (AMD EPYC).", "Our DFT code, r²SCAN single point with band energies (10 atoms, 5×5×5 k-mesh, bands at 4 k-points): 13 s on 4 vCPUs (AMD EPYC).", "Our DFT code, r²SCAN DFPT Γ-point phonons, permittivity and Born charges with their ground state (10 atoms, 4×4×4 k-mesh, further k-points of its own for the field's response): 39 s on 4 vCPUs (AMD EPYC).", "pydefect, finite-size charge corrections, 24 runs: 2 to 3 s each on 4 vCPUs (AMD EPYC), summing to 53 s.", "Its runs, timed or not, include those on the perfect crystal, and any on an element, but not those behind its hull of competing phases."]}}